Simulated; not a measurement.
{"formula": "Al4CO4", "space_group": "Cmc2_1", "property": "point defect", "of": {"defect": "C on O's site", "site": ["O", "4a", 0, 0.1952, 0.8448]}, "method": {"name": "r²SCAN supercell at one k-point, searched from several starting structures in PBEsol, corrected for its size, and set against HSE06's band edges", "program": "VASP 6.6.1, with our DFT code for the band edges and the permittivity, and pydefect 0.10.1 for the correction", "known_error": "This sort of defect wasn't checked systematically, but donors' levels deeper than 0.1 eV were 0.4 eV from measured ones on average, and anion vacancies' 0.6 eV; formation energies were 0.5 eV off for Schottky and Frenkel pairs, nearly all in halides, and a like calculation of neutral oxygen vacancies was 0.8 eV off."}, "notes": ["The remaining notes are on the crystal's structure and ground state.", "The gap in r²SCAN is typically 20 to 30% too narrow, by our tests."], "caution": "Some of these results are doubtful; see the notes after them.", "values": {"host_band_gap_eV": 5.18, "stable_charges": null, "transition_levels": [{"charges": "+4/+3", "above_valence_band_eV": 0.47, "below_conduction_band_eV": 4.72}, {"charges": "+3/+2", "above_valence_band_eV": null, "below_conduction_band_eV": null}, {"charges": "+2/+1", "above_valence_band_eV": null, "below_conduction_band_eV": null}, {"charges": "+1/0", "above_valence_band_eV": 1.92, "below_conduction_band_eV": 3.26}, {"charges": "0/-1", "above_valence_band_eV": 2.35, "below_conduction_band_eV": 2.83}, {"charges": "-1/-2", "above_valence_band_eV": 4.57, "below_conduction_band_eV": 0.61}], "formation_energy_with_fermi_level_at_valence_band_top_eV": {"+4": -0.49, "+3": -0.02, "+2": null, "+1": 2.16, "0": 4.08, "-1": 6.44, "-2": 11.01}, "formation_energy_with_fermi_level_in_mid_gap_eV": 3.84, "growth_for_these_energies": {"favours_the_defect": "most", "chemical_potentials_from_elements_at_0_K_eV": {"C": 0.0, "O": -5.26}, "in_equilibrium_with": ["elemental C", "solid Al₄C₃ from the Materials Project"]}, "opposite_growth": {"chemical_potentials_from_elements_at_0_K_eV": {"C": -0.53, "O": -5.51}, "in_equilibrium_with": ["elemental Al", "solid Al₂O₃ from the Materials Project"], "adds_to_formation_energy_eV": 0.28}, "unpaired_electrons": {"+4": 0, "+3": 1, "+2": 0, "+1": 1, "0": 0, "-1": 1, "-2": 0}, "capture_of_a_carrier": {"charge_before": 0, "captures": "electron", "zero_phonon_line_eV": 2.83, "relaxation_energy_eV": 3.05, "mean_phonon_energy_meV": 46, "huang_rhys_factor": 66.4, "classical_barrier_to_nonradiative_capture_eV": 0.0, "emission_peak_if_radiative_eV": null, "emission_width_at_300_K_eV": null}}, "structure": {"cell": {"a": 5.738, "b": 8.539, "c": 9.095}, "sites": [["Al", "4a", 0, 0.0619, 0], ["Al", "4a", 0, 0.3986, 0.0804], ["Al", "8b", 0.2288, 0.3359, 0.7904], ["C", "4a", 0, 0.1952, 0.1747], ["O", "4a", 0, 0.1952, 0.8448], ["O", "4a", 0, 0.4418, 0.7008], ["O", "8b", 0.2449, 0.0652, 0.4661]], "relaxed_in": "r²SCAN", "starting_structure": "a measured one from the Crystallography Open Database"}, "ground_state": {"method": "r²SCAN", "program": "our DFT code", "energy_above_hull_meV_per_atom": 0, "magnetic_order": "none"}, "notes_on_the_results": {"notes": ["Charges from +4 to −2 were calculated, in a supercell of 72 atoms whose images lie 10.3 Å apart. There, at one mean-value k-point, away from Γ, VASP relaxed 25 defect structures with PBEsol, and then, with r²SCAN, the best at each charge that the defect held. A relaxation stops, often at its first step in the second functional, once it is predicted to gain under 4 meV more in the first or 8 meV in the second, and that gain is counted. One that runs out of steps may have up to 50 meV left. The size correction (after Kumagai and Oba) uses a static permittivity of 5.7 to 6.3 by axis. Of three sites it is on the one that is lowest at a charge of −2, by 0.72 and 1.58 eV in PBEsol. Its other charges were started only there, and on another site its levels may differ.", "Aligned by the mean electrostatic potential, HSE06's valence-band top lies 0.62 eV below r²SCAN's, and its conduction-band bottom 0.22 eV above r²SCAN's, whose gap is 4.35 eV with the supercell's settings. Unless it is said below, a deep level stays put while those edges move, so its depth changes by that edge's shift.", "At a charge of −2, it has 3 Al at 1.88 to 1.93 Å, where O had 3 Al at 1.81 to 1.85 Å, and lies 0.5 Å off the site. At a charge of −1, with one unpaired electron and 70% of the atoms' spin on one C, it has 3 Al at 1.88 to 1.93 Å, where O had 3 Al at 1.81 to 1.85 Å. At a charge of 0, it has 4 Al at 1.83 to 2.10 Å and 1 C at 2.01 Å, where O had 3 Al at 1.81 to 1.85 Å, and lies 0.8 Å off the site. At a charge of +1, with one unpaired electron and 57% of the atoms' spin on one C, it has 1 C at 1.69 Å and 2 Al at 1.86 to 2.03 Å, where O had 3 Al at 1.81 to 1.85 Å, and lies 1.0 Å off the site. At a charge of +3, with one unpaired electron and 55% of the atoms' spin on one C, it has 1 C at 1.33 Å, where O had 3 Al at 1.81 to 1.85 Å, and lies 1.9 Å off the site, and one Al atom has moved 1.4 Å away from the defect's site.", "At a charge of 0 the defect can capture an electron from the conduction-band bottom, which frees 2.83 eV. The atoms then move, by 5.3 amu^½ Å in mass-weighted distance, and give 3.05 eV to phonons, which is more than that, so it gives off no light. Of that relaxation, 0.25 eV is the correction for the cell's size, mostly for the ions' polarisation beyond it. The motion and its forces are only those within the cell. By the forces that set off that motion, the phonons' mean energy is 46 meV, and so the Huang–Rhys factor is 66. The two states' parabolas cross 0.00 eV up, which is the classical barrier to capture without light. Any error in HSE06's gap passes into these energies. Stiff modes rule the phonons' mean energy, so the Huang–Rhys factor is a lower bound. In our tests in GaN, this method's emission peaks were 0.15 to 0.9 eV too low.", "The closed shell at a charge of +2 came out unstable beside a stable open one, from whose structure it wasn't started. So a lower form or spin of it may have been missed, and its energy and levels aren't settled.", "These numbers aren't settled, and are only for information. The charges that came out stable are +4, +3, +1, 0, −1 and −2. With the Fermi level at the valence-band top, the formation energy came out at 1.29 eV at a charge of +2. Counted from the valence-band top, the runs put the level (+3/+1) at 1.09 eV.", "O₂ is taken as no richer than at 1000 K and 1 bar, and all else is at 0 K. With the Fermi level less than 0.12 eV above the valence-band top its energy is below zero, so it would form until it had pushed the Fermi level back.", "The size correction reaches 4.5 eV, so the energy at a charge of +4 and +3 is less sure. The level (+4/+3) lies inside r²SCAN's own valence band, and would leave the gap if it moved with that edge to HSE06's. By this method, the last hole at a charge of +4 is bound hardly more deeply, if at all, than one that traps itself in the perfect crystal, which gains 0.84 eV with its self-interaction avoided. So it may belong or pass to the host, and that charge may not be stable. Its structure at a charge of +4 and +2 isn't described here, and may differ by bonds that are broken or made. No charge more positive than +4 was calculated, though it may reach one, so a level may be missing, and the formation energy too high. Only the nearest neighbours are listed, so longer bonds may be left out. HSE06 often makes so wide a gap too narrow, by a few tenths of an eV or, in the widest, by over 2 eV, so levels may lie further from one edge or both than is given, and one just inside the true gap may be missed. The edges' error also passes into the formation energies of charged states, and of those with a shallow or localised carrier."]}, "run_times": {"this_property": ["Our DFT code, r²SCAN single point (18 atoms, 48 k-points): 21 s on 4 vCPUs (Intel Xeon).", "Our DFT code, HSE06 single point with band energies (18 atoms, 32 k-points, bands at 2 k-points): 55 s on 16 vCPUs (Intel Xeon).", "Our DFT code, r²SCAN single point with band energies (18 atoms, 108 k-points, bands at 4 k-points): 9 s on 4 vCPUs (AMD EPYC).", "Our DFT code, r²SCAN DFPT Γ-point phonons, permittivity and Born charges with their ground state (18 atoms, 48 k-points, further k-points of its own for the field's response): 18 s on 16 vCPUs (AMD EPYC).", "pydefect, finite-size charge corrections, 29 runs: 2 to 4 s each on 4 vCPUs, summing to 79 s.", "Its runs, timed or not, include those on the perfect crystal, and any on an element, but not those behind its hull of competing phases."]}}